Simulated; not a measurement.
{"formula": "Rb3Sc3NpS8", "space_group": "R-3m", "property": "band gap", "method": {"name": "HSE06, without phonons or spin–orbit coupling", "program": "dft", "known_error": "We have no test on such magnets, and in our tests on four magnetic dioxides of actinides HSE06 missed the measured gap by 0.3 eV on average."}, "notes": ["Whether the gap is direct is judged in the zone of the magnetic cell, which is twice as large as the crystal's primitive cell and folds its bands.", "Spin–orbit coupling, which is left out, splits a partly filled f shell, and may change this gap markedly.", "The remaining notes are on the crystal's structure and ground state.", "A partly filled 5f shell has several states in r²SCAN, and a calculation can end in one that is up to 0.1 eV per atom above the lowest, with another gap and another ranking of the magnetic orders.", "The ground state's moments on neptunium are the spins alone, without the orbital moments that spin–orbit coupling brings. The real moments on neptunium, and their order, may be quite different, or they may vanish.", "r²SCAN puts the filled 5f levels of neptunium too high and the empty ones too low, so the real gap may be much wider than r²SCAN's.", "r²SCAN+rVV10 can choose the wrong magnetic order, or give one to a crystal that really has none."], "structure": {"cell": {"a": 7.652, "c": 23.073}, "sites": [["Rb", "9d", 0.5, 0, 0.5], ["Sc", "9e", 0.5, 0, 0], ["Np", "3a", 0, 0, 0], ["S", "6c", 0, 0, 0.2728], ["S", "18h", 0.1618, 0.8382, 0.6043]], "relaxed_in": "r²SCAN+rVV10", "starting_structure": "a calculated one from the Alexandria database"}, "values": {"band_gap_eV": 2.82, "gap_type": "indirect", "least_direct_gap_eV": 2.97, "band_gap_with_spin_orbit_eV": null}, "ground_state": {"method": "r²SCAN+rVV10", "program": "dft", "energy_above_hull_meV_per_atom": 12, "band_gap_eV": 1.01, "band_gap_with_spin_orbit_eV": 1.27, "magnetic_order": "antiferromagnetic"}, "notes_on_the_results": {"notes": ["HSE06 with spin–orbit coupling isn't set up here for magnets. The change that the coupling makes in r²SCAN+rVV10 would leave a gap of 3.08 eV, but what it does to this partly filled shell there needn't hold in HSE06."]}, "run_times": {"this_property": ["HSE06 single point with band energies, 2 runs (30 atoms, 12 k-points, bands at 6 k-points, spin-polarised): 10 to 11 min each on 32 vCPUs (Intel Xeon).", "PBEsol+U single point, 2 runs (30 atoms, 6 k-points, spin-polarised): 35 to 75 s each on 4 vCPUs (Intel Xeon).", "PBEsol+U search for the lowest filling of the orbitals (30 atoms, 6 k-points, spin-polarised, light settings): 3.4 min on 4 vCPUs (Intel Xeon).", "Together these used 12 vCPU-hours."]}}